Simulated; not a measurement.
{"material": "amorphous SmTaO₄ on GaN", "family": "amorphous insulators on GaN and silicon carbide", "design": {"channel": "GaN", "host": "Ta", "guest": "Sm", "share": 0.5, "nitrogen": 0}, "what": "one periodic stack of amorphous SmTaO₄ and GaN(0001), with two interfaces", "formula": "Ga120Sm17Ta17H18N120O77", "method": "Quenched from the melt with the learned potential PET-MAD, and partly relaxed in r²SCAN (our DFT code) with the channel's inner planes held. The barriers use this stack's line-up, HSE06 edges for the channel, and dielectric-dependent PBE0 edges for the vibrating glass. The channel is two mirrored halves, whose backs are capped with hydrogen and face each other across a gap.", "check_against_measurements": {"summary": "Barriers for holes were compared with 18 photoemission values from three groups, mostly of simple oxides on GaN. A change of insulator within one group's values was 0.63 eV off, against 1.03 eV for predicting no change, but among the metal oxides alone it was hardly better than predicting no change. Barriers for electrons failed the same check (1.6 eV off, no better than no change), and oxynitrides, the interface's own dipole and the other properties are unchecked.", "properties": {"barrier for holes": {"bar": "missed, with an error in a change of 0.63 eV, where 0.5 was allowed and predicting no change gives 1.03", "least_change_taken_as_resolved": "0.65 eV"}}, "failed": {"barrier for electrons": "an error in a change of 1.63 eV, against a bar of 0.50 and 1.60 for predicting no change"}}, "caveats": ["The learned potential treated Sm as Y. DFT has Sm with its 4f shell in the core, so the edges leave out any 4f levels.", "The hybrid's gaps of these glasses can miss those of real films by about 2 eV either way. Silica's is 9.9 eV against a measured 8.9 (Afanas'ev and Stesmans, 2000), and MgO's barriers on GaN are 2.3 eV for holes and 0.1 for electrons, against a measured 1.2 and 2.8 (Supardan and colleagues, 2019)."], "caution": "Some of these results are doubtful; see the notes after them.", "against_photoemission": "This very pair wasn't compared. In the check's Ta₂O₅ on GaN, the insulator's conduction edge over the channel's valence edge is 0.78 eV above one group's measured value, and the barrier for holes is 0.44 eV above one group's measured value. This design may miss by another amount.", "quench_ps": 13.8, "barriers_ev": {"electrons": 1.761, "holes": 0.838}, "r2scan_gap_at_one_k_point_ev": 2.166, "largest_force_left_ev_angstrom": 0.573, "structure_from_learned_potential": {"lattice_angstrom": [[9.567, 5.524, 0.0], [-9.567, 5.524, 0.0], [0.0, 0.0, 46.657]], "sites_fractional": [["Ga", 0.0018, 0.5005, 0.5942], ["Ga", 0.1692, 0.834, 0.6014], ["Ga", 0.0002, 0.9979, 0.5999], ["Ga", 0.1733, 0.3405, 0.6016], ["Ga", 0.3409, 0.669, 0.6023], ["Ga", 0.3348, 0.1681, 0.5941], ["Ga", 0.5044, 0.5042, 0.6052], ["Ga", 0.6694, 0.8345, 0.6014], ["Ga", 0.5039, 0.0025, 0.6005], ["Ga", 0.6692, 0.3322, 0.6036], ["Ga", 0.8346, 0.668, 0.5995], ["Ga", 0.8386, 0.1665, 0.6016], ["N", 0.1714, 0.6676, 0.5878], ["N", 0.3345, 0.0004, 0.5869], ["N", 0.1683, 0.17, 0.5871], ["N", 0.3407, 0.5035, 0.5879], ["N", 0.5033, 0.8357, 0.5873], ["N", 0.5042, 0.3366, 0.5889], ["N", 0.6662, 0.6662, 0.5877], ["N", 0.8348, 1.0, 0.587], ["N", 0.672, 0.1698, 0.5878], ["N", 0.8328, 0.4975, 0.5872], ["N", 0.0042, 0.8328, 0.5865], ["N", 0.0039, 0.3343, 0.587], ["Ga", 0.1692, 0.6682, 0.5451], ["Ga", 0.3336, 0.9987, 0.5447], ["Ga", 0.1653, 0.1671, 0.5449], ["Ga", 0.3352, 0.5009, 0.5463], ["Ga", 0.5008, 0.8334, 0.5458], ["Ga", 0.5027, 0.3365, 0.5458], ["Ga", 0.6656, 0.6666, 0.546], ["Ga", 0.8326, 0.9994, 0.5455], ["Ga", 0.6677, 0.1674, 0.5461], ["Ga", 0.8317, 0.4994, 0.5449], ["Ga", 0.0006, 0.8333, 0.5453], ["Ga", 0.0002, 0.3316, 0.5449], ["N", 0.0, 0.5, 0.532], ["N", 0.1667, 0.8333, 0.532], ["N", 0.0, 0.0, 0.532], ["N", 0.1667, 0.3333, 0.532], ["N", 0.3333, 0.6667, 0.532], ["N", 0.3333, 0.1667, 0.532], ["N", 0.5, 0.5, 0.532], ["N", 0.6667, 0.8333, 0.532], ["N", 0.5, 0.0, 0.532], ["N", 0.6667, 0.3333, 0.532], ["N", 0.8333, 0.6667, 0.532], ["N", 0.8333, 0.1667, 0.532], ["Ga", 0.0, 0.5, 0.49], ["Ga", 0.1667, 0.8333, 0.49], ["Ga", 0.0, 0.0, 0.49], ["Ga", 0.1667, 0.3333, 0.49], ["Ga", 0.3333, 0.6667, 0.49], ["Ga", 0.3333, 0.1667, 0.49], ["Ga", 0.5, 0.5, 0.49], ["Ga", 0.6667, 0.8333, 0.49], ["Ga", 0.5, 0.0, 0.49], ["Ga", 0.6667, 0.3333, 0.49], ["Ga", 0.8333, 0.6667, 0.49], ["Ga", 0.8333, 0.1667, 0.49], ["N", 0.1667, 0.6667, 0.4763], ["N", 0.3333, 1.0, 0.4763], ["N", 0.1667, 0.1667, 0.4763], ["N", 0.3333, 0.5, 0.4763], ["N", 0.5, 0.8333, 0.4763], ["N", 0.5, 0.3333, 0.4763], ["N", 0.6667, 0.6667, 0.4763], ["N", 0.8333, 1.0, 0.4763], ["N", 0.6667, 0.1667, 0.4763], ["N", 0.8333, 0.5, 0.4763], ["N", 0.0, 0.8333, 0.4763], ["N", 1.0, 0.3333, 0.4763], ["Ga", 0.1667, 0.6667, 0.4344], ["Ga", 0.3333, 1.0, 0.4344], ["Ga", 0.1667, 0.1667, 0.4344], ["Ga", 0.3333, 0.5, 0.4344], ["Ga", 0.5, 0.8333, 0.4344], ["Ga", 0.5, 0.3333, 0.4344], ["Ga", 0.6667, 0.6667, 0.4344], ["Ga", 0.8333, 1.0, 0.4344], ["Ga", 0.6667, 0.1667, 0.4344], ["Ga", 0.8333, 0.5, 0.4344], ["Ga", 0.0, 0.8333, 0.4344], ["Ga", 1.0, 0.3333, 0.4344], ["N", 0.0, 0.5, 0.4206], ["N", 0.1667, 0.8333, 0.4206], ["N", 0.0, 0.0, 0.4206], ["N", 0.1667, 0.3333, 0.4206], ["N", 0.3333, 0.6667, 0.4206], ["N", 0.3333, 0.1667, 0.4206], ["N", 0.5, 0.5, 0.4206], ["N", 0.6667, 0.8333, 0.4206], ["N", 0.5, 0.0, 0.4206], ["N", 0.6667, 0.3333, 0.4206], ["N", 0.8333, 0.6667, 0.4206], ["N", 0.8333, 0.1667, 0.4206], ["Ga", 0.0, 0.5, 0.3787], ["Ga", 0.1667, 0.8333, 0.3787], ["Ga", 0.0, 0.0, 0.3787], ["Ga", 0.1667, 0.3333, 0.3787], ["Ga", 0.3333, 0.6667, 0.3787], ["Ga", 0.3333, 0.1667, 0.3787], ["Ga", 0.5, 0.5, 0.3787], ["Ga", 0.6667, 0.8333, 0.3787], ["Ga", 0.5, 0.0, 0.3787], ["Ga", 0.6667, 0.3333, 0.3787], ["Ga", 0.8333, 0.6667, 0.3787], ["Ga", 0.8333, 0.1667, 0.3787], ["N", 0.1667, 0.6667, 0.365], ["N", 0.3333, 1.0, 0.365], ["N", 0.1667, 0.1667, 0.365], ["N", 0.3333, 0.5, 0.365], ["N", 0.5, 0.8333, 0.365], ["N", 0.5, 0.3333, 0.365], ["N", 0.6667, 0.6667, 0.365], ["N", 0.8333, 1.0, 0.365], ["N", 0.6667, 0.1667, 0.365], ["N", 0.8333, 0.5, 0.365], ["N", 0.0, 0.8333, 0.365], ["N", 1.0, 0.3333, 0.365], ["H", 0.3333, 1.0, 0.3431], ["H", 0.1667, 0.1667, 0.3431], ["H", 0.3333, 0.5, 0.3431], ["H", 0.5, 0.8333, 0.3431], ["H", 0.6667, 0.6667, 0.3431], ["H", 0.6667, 0.1667, 0.3431], ["H", 0.8333, 0.5, 0.3431], ["H", 0.0, 0.8333, 0.3431], ["H", 1.0, 0.3333, 0.3431], ["Ga", 0.0008, 0.5032, 0.9993], ["Ga", 0.1634, 0.8324, 0.0009], ["Ga", 0.0007, 0.0036, 0.0012], ["Ga", 0.169, 0.3335, 0.9993], ["Ga", 0.3338, 0.6661, 0.0015], ["Ga", 0.3338, 0.166, 0.0004], ["Ga", 0.4996, 0.4996, 0.0005], ["Ga", 0.6671, 0.8322, 0.0031], ["Ga", 0.503, 0.0046, 0.0026], ["Ga", 0.6703, 0.338, 0.996], ["Ga", 0.8295, 0.6657, 0.9995], ["Ga", 0.8331, 0.1669, 0.0001], ["N", 0.1664, 0.6668, 0.0143], ["N", 0.3319, 1.0, 0.0142], ["N", 0.1693, 0.1686, 0.0143], ["N", 0.3339, 0.5005, 0.014], ["N", 0.5002, 0.8352, 0.0146], ["N", 0.5025, 0.333, 0.0129], ["N", 0.664, 0.6634, 0.0149], ["N", 0.8331, 0.0023, 0.0154], ["N", 0.6689, 0.1726, 0.0134], ["N", 0.8337, 0.501, 0.0131], ["N", 0.9969, 0.8326, 0.0131], ["N", 0.0021, 0.3352, 0.0122], ["Ga", 0.1662, 0.6663, 0.0558], ["Ga", 0.3328, 0.0002, 0.0559], ["Ga", 0.1673, 0.1672, 0.0557], ["Ga", 0.3336, 0.4998, 0.0557], ["Ga", 0.5, 0.8335, 0.0563], ["Ga", 0.5013, 0.3333, 0.0549], ["Ga", 0.6665, 0.6656, 0.0561], ["Ga", 0.8336, 0.0009, 0.0563], ["Ga", 0.6677, 0.1688, 0.0553], ["Ga", 0.8329, 0.4995, 0.0549], ["Ga", 0.9991, 0.8328, 0.0554], ["Ga", 0.0006, 0.3338, 0.0549], ["N", 0.0, 0.5, 0.0694], ["N", 0.1667, 0.8333, 0.0694], ["N", 0.0, 0.0, 0.0694], ["N", 0.1667, 0.3333, 0.0694], ["N", 0.3333, 0.6667, 0.0694], ["N", 0.3333, 0.1667, 0.0694], ["N", 0.5, 0.5, 0.0694], ["N", 0.6667, 0.8333, 0.0694], ["N", 0.5, 0.0, 0.0694], ["N", 0.6667, 0.3333, 0.0694], ["N", 0.8333, 0.6667, 0.0694], ["N", 0.8333, 0.1667, 0.0694], ["Ga", 0.0, 0.5, 0.1113], ["Ga", 0.1667, 0.8333, 0.1113], ["Ga", 0.0, 0.0, 0.1113], ["Ga", 0.1667, 0.3333, 0.1113], ["Ga", 0.3333, 0.6667, 0.1113], ["Ga", 0.3333, 0.1667, 0.1113], ["Ga", 0.5, 0.5, 0.1113], ["Ga", 0.6667, 0.8333, 0.1113], ["Ga", 0.5, 0.0, 0.1113], ["Ga", 0.6667, 0.3333, 0.1113], ["Ga", 0.8333, 0.6667, 0.1113], ["Ga", 0.8333, 0.1667, 0.1113], ["N", 0.1667, 0.6667, 0.125], ["N", 0.3333, 1.0, 0.125], ["N", 0.1667, 0.1667, 0.125], ["N", 0.3333, 0.5, 0.125], ["N", 0.5, 0.8333, 0.125], ["N", 0.5, 0.3333, 0.125], ["N", 0.6667, 0.6667, 0.125], ["N", 0.8333, 1.0, 0.125], ["N", 0.6667, 0.1667, 0.125], ["N", 0.8333, 0.5, 0.125], ["N", 0.0, 0.8333, 0.125], ["N", 1.0, 0.3333, 0.125], ["Ga", 0.1667, 0.6667, 0.167], ["Ga", 0.3333, 1.0, 0.167], ["Ga", 0.1667, 0.1667, 0.167], ["Ga", 0.3333, 0.5, 0.167], ["Ga", 0.5, 0.8333, 0.167], ["Ga", 0.5, 0.3333, 0.167], ["Ga", 0.6667, 0.6667, 0.167], ["Ga", 0.8333, 1.0, 0.167], ["Ga", 0.6667, 0.1667, 0.167], ["Ga", 0.8333, 0.5, 0.167], ["Ga", 0.0, 0.8333, 0.167], ["Ga", 1.0, 0.3333, 0.167], ["N", 0.0, 0.5, 0.1807], ["N", 0.1667, 0.8333, 0.1807], ["N", 0.0, 0.0, 0.1807], ["N", 0.1667, 0.3333, 0.1807], ["N", 0.3333, 0.6667, 0.1807], ["N", 0.3333, 0.1667, 0.1807], ["N", 0.5, 0.5, 0.1807], ["N", 0.6667, 0.8333, 0.1807], ["N", 0.5, 0.0, 0.1807], ["N", 0.6667, 0.3333, 0.1807], ["N", 0.8333, 0.6667, 0.1807], ["N", 0.8333, 0.1667, 0.1807], ["Ga", 0.0, 0.5, 0.2227], ["Ga", 0.1667, 0.8333, 0.2227], ["Ga", 0.0, 0.0, 0.2227], ["Ga", 0.1667, 0.3333, 0.2227], ["Ga", 0.3333, 0.6667, 0.2227], ["Ga", 0.3333, 0.1667, 0.2227], ["Ga", 0.5, 0.5, 0.2227], ["Ga", 0.6667, 0.8333, 0.2227], ["Ga", 0.5, 0.0, 0.2227], ["Ga", 0.6667, 0.3333, 0.2227], ["Ga", 0.8333, 0.6667, 0.2227], ["Ga", 0.8333, 0.1667, 0.2227], ["N", 0.1667, 0.6667, 0.2364], ["N", 0.3333, 1.0, 0.2364], ["N", 0.1667, 0.1667, 0.2364], ["N", 0.3333, 0.5, 0.2364], ["N", 0.5, 0.8333, 0.2364], ["N", 0.5, 0.3333, 0.2364], ["N", 0.6667, 0.6667, 0.2364], ["N", 0.8333, 1.0, 0.2364], ["N", 0.6667, 0.1667, 0.2364], ["N", 0.8333, 0.5, 0.2364], ["N", 0.0, 0.8333, 0.2364], ["N", 1.0, 0.3333, 0.2364], ["H", 0.3333, 1.0, 0.2582], ["H", 0.1667, 0.1667, 0.2582], ["H", 0.3333, 0.5, 0.2582], ["H", 0.5, 0.8333, 0.2582], ["H", 0.6667, 0.6667, 0.2582], ["H", 0.6667, 0.1667, 0.2582], ["H", 0.8333, 0.5, 0.2582], ["H", 0.0, 0.8333, 0.2582], ["H", 1.0, 0.3333, 0.2582], ["O", 0.7957, 0.817, 0.858], ["O", 0.6623, 0.9678, 0.9186], ["O", 0.1804, 0.8356, 0.9612], ["O", 0.3977, 0.0737, 0.7004], ["Ta", 0.6989, 0.855, 0.8856], ["O", 0.7929, 0.6435, 0.9608], ["Sm", 0.212, 0.1365, 0.7889], ["Ta", 0.1795, 0.8794, 0.8248], ["O", 0.798, 0.7507, 0.6903], ["O", 0.6083, 0.8973, 0.7563], ["O", 0.1708, 0.0668, 0.7434], ["Sm", 0.0038, 0.8234, 0.6631], ["O", 0.9751, 0.4587, 0.7389], ["O", 0.1789, 0.3526, 0.6401], ["O", 0.4988, 0.3821, 0.912], ["Ta", 0.9005, 0.2622, 0.7289], ["Sm", 0.283, 0.6843, 0.8744], ["O", 0.7312, 0.3941, 0.7836], ["O", 0.0414, 0.2604, 0.8587], ["Ta", 0.9323, 0.499, 0.9234], ["O", 0.1394, 0.0255, 0.8332], ["Ta", 0.4138, 0.5059, 0.8195], ["O", 0.8392, 0.999, 0.6914], ["O", 0.362, 0.3455, 0.8522], ["O", 0.0075, 0.526, 0.96], ["O", 0.2179, 0.6342, 0.6929], ["Sm", 0.6554, 0.1617, 0.9302], ["O", 0.5145, 0.9843, 0.8023], ["O", 0.2813, 0.297, 0.6895], ["O", 0.6714, 0.8323, 0.6411], ["Sm", 0.3498, 0.8398, 0.6668], ["O", 0.7734, 0.1662, 0.7678], ["O", 0.0663, 0.5879, 0.8963], ["O", 0.3096, 0.8876, 0.8531], ["Ta", 0.638, 0.2026, 0.7978], ["O", 0.3296, 0.3627, 0.7945], ["O", 0.9924, 0.085, 0.7934], ["O", 0.3447, 0.817, 0.7494], ["O", 0.64, 0.68, 0.9101], ["Sm", 0.5309, 0.0169, 0.7315], ["O", 0.1802, 0.8316, 0.6406], ["O", 0.6786, 0.4428, 0.7159], ["O", 0.9443, 0.122, 0.7401], ["O", 0.7277, 0.1971, 0.7107], ["O", 0.8376, 0.6617, 0.6378], ["Sm", 0.5809, 0.6919, 0.7486], ["Sm", 0.5516, 0.0063, 0.8526], ["O", 0.0096, 0.9951, 0.6382], ["Sm", 0.8507, 0.2921, 0.8645], ["O", 0.8112, 0.1427, 0.9606], ["Sm", 0.698, 0.5137, 0.6694], ["Ta", 0.3932, 0.8048, 0.7863], ["O", 0.345, 0.8436, 0.9082], ["O", 0.5365, 0.181, 0.7598], ["O", 0.5297, 0.6669, 0.7008], ["O", 0.6233, 0.5432, 0.77], ["Ta", 0.6559, 0.5515, 0.9326], ["O", 0.2168, 0.23, 0.9051], ["Sm", 0.6823, 0.1565, 0.6638], ["Sm", 0.9601, 0.9256, 0.7246], ["O", 0.6821, 0.3439, 0.9566], ["Ta", 0.5966, 0.3817, 0.7506], ["O", 0.2583, 0.9655, 0.7906], ["Sm", 0.9284, 0.0241, 0.8395], ["Sm", 0.7875, 0.5744, 0.8147], ["O", 0.3353, 0.1748, 0.96], ["Ta", 0.2873, 0.1548, 0.711], ["Ta", 0.3376, 0.8382, 0.9467], ["O", 0.4475, 0.6595, 0.7907], ["O", 0.8039, 0.8404, 0.7579], ["O", 0.7816, 0.5207, 0.9087], ["O", 0.5162, 0.7996, 0.8678], ["O", 0.8755, 0.9425, 0.9092], ["O", 0.5893, 0.5402, 0.8325], ["O", 0.2091, 0.3446, 0.9606], ["O", 0.238, 0.7256, 0.8086], ["O", 0.272, 0.4998, 0.8983], ["Ta", 0.0452, 0.5961, 0.708], ["O", 0.7798, 0.4393, 0.8481], ["O", 0.4091, 0.3064, 0.739], ["Ta", 0.8196, 0.9817, 0.9442], ["O", 0.0111, 0.3141, 0.6969], ["O", 0.738, 0.9362, 0.8108], ["O", 0.7664, 0.0414, 0.8669], ["O", 0.8543, 0.1708, 0.6405], ["O", 0.9886, 0.0268, 0.9632], ["Ta", 0.2221, 0.3498, 0.875], ["O", 0.8717, 0.3167, 0.9124], ["O", 0.5114, 0.5044, 0.6448], ["O", 0.6169, 0.1884, 0.8824], ["O", 0.689, 0.8273, 0.9645], ["O", 0.2822, 0.5217, 0.8426], ["O", 0.5188, 0.2134, 0.8245], ["O", 0.7538, 0.1888, 0.8248], ["O", 0.3556, 0.6783, 0.6412], ["O", 0.4935, 0.481, 0.9601], ["O", 0.5638, 0.9262, 0.689], ["Sm", 0.5677, 0.3517, 0.8655], ["O", 0.9964, 0.7359, 0.8205], ["Ta", 0.6784, 0.8339, 0.6802], ["Ta", 0.3298, 0.3111, 0.9389], ["Ta", 0.8065, 0.0065, 0.7757], ["O", 0.3432, 0.6871, 0.962], ["O", 0.0544, 0.7684, 0.7122], ["O", 0.6719, 0.332, 0.6431], ["O", 0.49, 0.0044, 0.962], ["Sm", 0.0376, 0.1693, 0.6667], ["Sm", 0.3377, 0.5069, 0.6702], ["O", 0.9209, 0.5373, 0.6787], ["O", 0.4995, 0.0113, 0.6392], ["O", 0.1153, 0.03, 0.6895]]}, "structure_after_r2scan": {"lattice_angstrom": [[9.567, 5.524, 0.0], [-9.567, 5.524, 0.0], [0.0, 0.0, 46.657]], "sites_fractional": [["Ga", 0.9993, 0.4995, 0.5947], ["Ga", 0.1656, 0.833, 0.6014], ["Ga", 0.9976, 0.997, 0.6006], ["Ga", 0.1688, 0.3384, 0.6015], ["Ga", 0.3371, 0.6694, 0.6029], ["Ga", 0.3326, 0.1672, 0.5946], ["Ga", 0.4988, 0.5025, 0.6043], ["Ga", 0.6662, 0.8335, 0.6025], ["Ga", 0.5006, 0.0013, 0.6018], ["Ga", 0.6652, 0.3309, 0.6034], ["Ga", 0.83, 0.6663, 0.5996], ["Ga", 0.8348, 0.165, 0.6018], ["N", 0.1681, 0.6669, 0.5877], ["N", 0.3323, 0.9996, 0.5871], ["N", 0.1657, 0.1686, 0.5872], ["N", 0.3355, 0.5031, 0.5878], ["N", 0.5012, 0.8356, 0.5879], ["N", 0.501, 0.3359, 0.5883], ["N", 0.6624, 0.6663, 0.5876], ["N", 0.8317, 0.9982, 0.5873], ["N", 0.6682, 0.1679, 0.5879], ["N", 0.8305, 0.4969, 0.5873], ["N", 0.0003, 0.8316, 0.5867], ["N", 0.9999, 0.3329, 0.5869], ["Ga", 0.1689, 0.668, 0.5454], ["Ga", 0.3336, 0.9987, 0.5451], ["Ga", 0.165, 0.1669, 0.5452], ["Ga", 0.3345, 0.5011, 0.5464], ["Ga", 0.5008, 0.8336, 0.5463], ["Ga", 0.5021, 0.3362, 0.5458], ["Ga", 0.6651, 0.667, 0.5462], ["Ga", 0.8321, 0.999, 0.546], ["Ga", 0.6671, 0.1669, 0.5464], ["Ga", 0.8315, 0.4994, 0.5452], ["Ga", 0.0001, 0.8332, 0.5456], ["Ga", 0.9997, 0.3316, 0.5451], ["N", 0.0, 0.5, 0.532], ["N", 0.1667, 0.8333, 0.532], ["N", 0.0, 0.0, 0.532], ["N", 0.1667, 0.3333, 0.532], ["N", 0.3333, 0.6667, 0.532], ["N", 0.3333, 0.1667, 0.532], ["N", 0.5, 0.5, 0.532], ["N", 0.6667, 0.8333, 0.532], ["N", 0.5, 0.0, 0.532], ["N", 0.6667, 0.3333, 0.532], ["N", 0.8333, 0.6667, 0.532], ["N", 0.8333, 0.1667, 0.532], ["Ga", 0.0, 0.5, 0.49], ["Ga", 0.1667, 0.8333, 0.49], ["Ga", 0.0, 0.0, 0.49], ["Ga", 0.1667, 0.3333, 0.49], ["Ga", 0.3333, 0.6667, 0.49], ["Ga", 0.3333, 0.1667, 0.49], ["Ga", 0.5, 0.5, 0.49], ["Ga", 0.6667, 0.8333, 0.49], ["Ga", 0.5, 0.0, 0.49], ["Ga", 0.6667, 0.3333, 0.49], ["Ga", 0.8333, 0.6667, 0.49], ["Ga", 0.8333, 0.1667, 0.49], ["N", 0.1667, 0.6667, 0.4763], ["N", 0.3333, 1.0, 0.4763], ["N", 0.1667, 0.1667, 0.4763], ["N", 0.3333, 0.5, 0.4763], ["N", 0.5, 0.8333, 0.4763], ["N", 0.5, 0.3333, 0.4763], ["N", 0.6667, 0.6667, 0.4763], ["N", 0.8333, 1.0, 0.4763], ["N", 0.6667, 0.1667, 0.4763], ["N", 0.8333, 0.5, 0.4763], ["N", 0.0, 0.8333, 0.4763], ["N", 1.0, 0.3333, 0.4763], ["Ga", 0.1667, 0.6667, 0.4344], ["Ga", 0.3333, 1.0, 0.4344], ["Ga", 0.1667, 0.1667, 0.4344], ["Ga", 0.3333, 0.5, 0.4344], ["Ga", 0.5, 0.8333, 0.4344], ["Ga", 0.5, 0.3333, 0.4344], ["Ga", 0.6667, 0.6667, 0.4344], ["Ga", 0.8333, 1.0, 0.4344], ["Ga", 0.6667, 0.1667, 0.4344], ["Ga", 0.8333, 0.5, 0.4344], ["Ga", 0.0, 0.8333, 0.4344], ["Ga", 1.0, 0.3333, 0.4344], ["N", 0.0, 0.5, 0.4206], ["N", 0.1667, 0.8333, 0.4206], ["N", 0.0, 0.0, 0.4206], ["N", 0.1667, 0.3333, 0.4206], ["N", 0.3333, 0.6667, 0.4206], ["N", 0.3333, 0.1667, 0.4206], ["N", 0.5, 0.5, 0.4206], ["N", 0.6667, 0.8333, 0.4206], ["N", 0.5, 0.0, 0.4206], ["N", 0.6667, 0.3333, 0.4206], ["N", 0.8333, 0.6667, 0.4206], ["N", 0.8333, 0.1667, 0.4206], ["Ga", 0.0, 0.5, 0.3787], ["Ga", 0.1667, 0.8333, 0.3787], ["Ga", 0.0, 0.0, 0.3787], ["Ga", 0.1667, 0.3333, 0.3787], ["Ga", 0.3333, 0.6667, 0.3787], ["Ga", 0.3333, 0.1667, 0.3787], ["Ga", 0.5, 0.5, 0.3787], ["Ga", 0.6667, 0.8333, 0.3787], ["Ga", 0.5, 0.0, 0.3787], ["Ga", 0.6667, 0.3333, 0.3787], ["Ga", 0.8333, 0.6667, 0.3787], ["Ga", 0.8333, 0.1667, 0.3787], ["N", 0.1667, 0.6667, 0.365], ["N", 0.3333, 1.0, 0.365], ["N", 0.1667, 0.1667, 0.365], ["N", 0.3333, 0.5, 0.365], ["N", 0.5, 0.8333, 0.365], ["N", 0.5, 0.3333, 0.365], ["N", 0.6667, 0.6667, 0.365], ["N", 0.8333, 1.0, 0.365], ["N", 0.6667, 0.1667, 0.365], ["N", 0.8333, 0.5, 0.365], ["N", 0.0, 0.8333, 0.365], ["N", 1.0, 0.3333, 0.365], ["H", 0.3333, 1.0, 0.3431], ["H", 0.1667, 0.1667, 0.3431], ["H", 0.3333, 0.5, 0.3431], ["H", 0.5, 0.8333, 0.3431], ["H", 0.6667, 0.6667, 0.3431], ["H", 0.6667, 0.1667, 0.3431], ["H", 0.8333, 0.5, 0.3431], ["H", 0.0, 0.8333, 0.3431], ["H", 1.0, 0.3333, 0.3431], ["Ga", 0.0022, 0.5002, 0.0004], ["Ga", 0.1637, 0.8293, 0.0013], ["Ga", 0.0013, 0.0005, 0.0003], ["Ga", 0.1682, 0.3317, 0.0006], ["Ga", 0.3349, 0.6633, 0.0015], ["Ga", 0.3333, 0.163, 0.0006], ["Ga", 0.4989, 0.4954, 0.0012], ["Ga", 0.67, 0.8274, 0.0017], ["Ga", 0.5028, 0.0011, 0.003], ["Ga", 0.671, 0.3342, 0.9965], ["Ga", 0.8312, 0.66, 0.9968], ["Ga", 0.8331, 0.1623, 0.999], ["N", 0.1686, 0.665, 0.0148], ["N", 0.332, 0.9974, 0.0146], ["N", 0.1685, 0.1653, 0.0144], ["N", 0.335, 0.4985, 0.0146], ["N", 0.5041, 0.8324, 0.0142], ["N", 0.5025, 0.3294, 0.0131], ["N", 0.6675, 0.6588, 0.0139], ["N", 0.8336, 0.9985, 0.0148], ["N", 0.67, 0.1689, 0.0133], ["N", 0.8339, 0.4987, 0.0132], ["N", 0.9953, 0.8282, 0.0124], ["N", 0.9999, 0.3304, 0.0127], ["Ga", 0.1667, 0.6662, 0.056], ["Ga", 0.3327, 1.0, 0.0561], ["Ga", 0.1669, 0.1664, 0.0558], ["Ga", 0.3337, 0.4998, 0.056], ["Ga", 0.5008, 0.8331, 0.056], ["Ga", 0.5012, 0.3326, 0.0551], ["Ga", 0.6674, 0.6653, 0.0556], ["Ga", 0.8335, 0.0004, 0.0558], ["Ga", 0.6682, 0.1685, 0.0552], ["Ga", 0.8328, 0.5, 0.0548], ["Ga", 0.9982, 0.832, 0.0549], ["Ga", 0.9997, 0.3327, 0.0551], ["N", 0.0, 0.5, 0.0694], ["N", 0.1667, 0.8333, 0.0694], ["N", 0.0, 0.0, 0.0694], ["N", 0.1667, 0.3333, 0.0694], ["N", 0.3333, 0.6667, 0.0694], ["N", 0.3333, 0.1667, 0.0694], ["N", 0.5, 0.5, 0.0694], ["N", 0.6667, 0.8333, 0.0694], ["N", 0.5, 0.0, 0.0694], ["N", 0.6667, 0.3333, 0.0694], ["N", 0.8333, 0.6667, 0.0694], ["N", 0.8333, 0.1667, 0.0694], ["Ga", 0.0, 0.5, 0.1113], ["Ga", 0.1667, 0.8333, 0.1113], ["Ga", 0.0, 0.0, 0.1113], ["Ga", 0.1667, 0.3333, 0.1113], ["Ga", 0.3333, 0.6667, 0.1113], ["Ga", 0.3333, 0.1667, 0.1113], ["Ga", 0.5, 0.5, 0.1113], ["Ga", 0.6667, 0.8333, 0.1113], ["Ga", 0.5, 0.0, 0.1113], ["Ga", 0.6667, 0.3333, 0.1113], ["Ga", 0.8333, 0.6667, 0.1113], ["Ga", 0.8333, 0.1667, 0.1113], ["N", 0.1667, 0.6667, 0.125], ["N", 0.3333, 1.0, 0.125], ["N", 0.1667, 0.1667, 0.125], ["N", 0.3333, 0.5, 0.125], ["N", 0.5, 0.8333, 0.125], ["N", 0.5, 0.3333, 0.125], ["N", 0.6667, 0.6667, 0.125], ["N", 0.8333, 1.0, 0.125], ["N", 0.6667, 0.1667, 0.125], ["N", 0.8333, 0.5, 0.125], ["N", 0.0, 0.8333, 0.125], ["N", 1.0, 0.3333, 0.125], ["Ga", 0.1667, 0.6667, 0.167], ["Ga", 0.3333, 1.0, 0.167], ["Ga", 0.1667, 0.1667, 0.167], ["Ga", 0.3333, 0.5, 0.167], ["Ga", 0.5, 0.8333, 0.167], ["Ga", 0.5, 0.3333, 0.167], ["Ga", 0.6667, 0.6667, 0.167], ["Ga", 0.8333, 1.0, 0.167], ["Ga", 0.6667, 0.1667, 0.167], ["Ga", 0.8333, 0.5, 0.167], ["Ga", 0.0, 0.8333, 0.167], ["Ga", 1.0, 0.3333, 0.167], ["N", 0.0, 0.5, 0.1807], ["N", 0.1667, 0.8333, 0.1807], ["N", 0.0, 0.0, 0.1807], ["N", 0.1667, 0.3333, 0.1807], ["N", 0.3333, 0.6667, 0.1807], ["N", 0.3333, 0.1667, 0.1807], ["N", 0.5, 0.5, 0.1807], ["N", 0.6667, 0.8333, 0.1807], ["N", 0.5, 0.0, 0.1807], ["N", 0.6667, 0.3333, 0.1807], ["N", 0.8333, 0.6667, 0.1807], ["N", 0.8333, 0.1667, 0.1807], ["Ga", 0.0, 0.5, 0.2227], ["Ga", 0.1667, 0.8333, 0.2227], ["Ga", 0.0, 0.0, 0.2227], ["Ga", 0.1667, 0.3333, 0.2227], ["Ga", 0.3333, 0.6667, 0.2227], ["Ga", 0.3333, 0.1667, 0.2227], ["Ga", 0.5, 0.5, 0.2227], ["Ga", 0.6667, 0.8333, 0.2227], ["Ga", 0.5, 0.0, 0.2227], ["Ga", 0.6667, 0.3333, 0.2227], ["Ga", 0.8333, 0.6667, 0.2227], ["Ga", 0.8333, 0.1667, 0.2227], ["N", 0.1667, 0.6667, 0.2364], ["N", 0.3333, 1.0, 0.2364], ["N", 0.1667, 0.1667, 0.2364], ["N", 0.3333, 0.5, 0.2364], ["N", 0.5, 0.8333, 0.2364], ["N", 0.5, 0.3333, 0.2364], ["N", 0.6667, 0.6667, 0.2364], ["N", 0.8333, 1.0, 0.2364], ["N", 0.6667, 0.1667, 0.2364], ["N", 0.8333, 0.5, 0.2364], ["N", 0.0, 0.8333, 0.2364], ["N", 1.0, 0.3333, 0.2364], ["H", 0.3333, 1.0, 0.2582], ["H", 0.1667, 0.1667, 0.2582], ["H", 0.3333, 0.5, 0.2582], ["H", 0.5, 0.8333, 0.2582], ["H", 0.6667, 0.6667, 0.2582], ["H", 0.6667, 0.1667, 0.2582], ["H", 0.8333, 0.5, 0.2582], ["H", 0.0, 0.8333, 0.2582], ["H", 1.0, 0.3333, 0.2582], ["O", 0.7688, 0.8094, 0.8553], ["O", 0.6458, 0.9385, 0.9215], ["O", 0.1776, 0.8292, 0.9619], ["O", 0.3831, 0.0652, 0.7044], ["Ta", 0.6722, 0.8465, 0.8847], ["O", 0.8114, 0.6195, 0.9559], ["Sm", 0.214, 0.1472, 0.789], ["Ta", 0.1664, 0.886, 0.8315], ["O", 0.7792, 0.7448, 0.6921], ["O", 0.6529, 0.9161, 0.7493], ["O", 0.1529, 0.0435, 0.7459], ["Sm", 0.9914, 0.8132, 0.6648], ["O", 0.9663, 0.4579, 0.7422], ["O", 0.1651, 0.3471, 0.6398], ["O", 0.48, 0.3849, 0.9126], ["Ta", 0.8903, 0.2618, 0.7324], ["Sm", 0.2527, 0.6909, 0.8745], ["O", 0.7284, 0.4397, 0.7832], ["O", 0.0172, 0.2663, 0.8651], ["Ta", 0.9026, 0.504, 0.9296], ["O", 0.1438, 0.0444, 0.8338], ["Ta", 0.377, 0.5097, 0.8215], ["O", 0.8256, 0.9964, 0.6935], ["O", 0.3313, 0.345, 0.8528], ["O", 0.0087, 0.5186, 0.9617], ["O", 0.2041, 0.6207, 0.6934], ["Sm", 0.6468, 0.1495, 0.928], ["O", 0.4983, 0.9718, 0.7976], ["O", 0.2671, 0.2858, 0.6917], ["O", 0.6633, 0.8323, 0.6423], ["Sm", 0.3377, 0.8433, 0.6705], ["O", 0.7645, 0.1777, 0.7709], ["O", 0.0279, 0.59, 0.8996], ["O", 0.3075, 0.9225, 0.858], ["Ta", 0.6658, 0.2599, 0.8], ["O", 0.2989, 0.3756, 0.7942], ["O", 0.9903, 0.1028, 0.7973], ["O", 0.3477, 0.787, 0.7515], ["O", 0.6269, 0.6775, 0.9094], ["Sm", 0.5314, 0.0256, 0.7395], ["O", 0.1723, 0.8304, 0.6403], ["O", 0.6525, 0.4387, 0.7174], ["O", 0.9413, 0.1269, 0.7428], ["O", 0.7175, 0.1981, 0.7147], ["O", 0.8213, 0.6574, 0.6377], ["Sm", 0.5106, 0.6921, 0.7506], ["Sm", 0.5565, 0.0193, 0.8484], ["O", 0.0067, 0.9939, 0.6388], ["Sm", 0.8538, 0.3487, 0.8668], ["O", 0.8088, 0.1271, 0.9598], ["Sm", 0.6742, 0.5075, 0.6701], ["Ta", 0.3351, 0.8076, 0.7915], ["O", 0.3476, 0.8535, 0.9094], ["O", 0.5408, 0.2066, 0.765], ["O", 0.5108, 0.6642, 0.7008], ["O", 0.5801, 0.5519, 0.7688], ["Ta", 0.6419, 0.5488, 0.9313], ["O", 0.2021, 0.2312, 0.9069], ["Sm", 0.6809, 0.1608, 0.6664], ["Sm", 0.9292, 0.9025, 0.7287], ["O", 0.6859, 0.3374, 0.9572], ["Ta", 0.5744, 0.3945, 0.7525], ["O", 0.2336, 0.9236, 0.7924], ["Sm", 0.9253, 0.0398, 0.8448], ["Sm", 0.7712, 0.6383, 0.8166], ["O", 0.3291, 0.1715, 0.9604], ["Ta", 0.2677, 0.1407, 0.7137], ["Ta", 0.3357, 0.833, 0.9476], ["O", 0.4088, 0.6721, 0.7974], ["O", 0.8165, 0.8416, 0.7709], ["O", 0.7438, 0.4982, 0.9056], ["O", 0.4965, 0.7944, 0.867], ["O", 0.8714, 0.9425, 0.9061], ["O", 0.5542, 0.5463, 0.8333], ["O", 0.2035, 0.3465, 0.9621], ["O", 0.2112, 0.7182, 0.8227], ["O", 0.2566, 0.5095, 0.901], ["Ta", 0.0276, 0.5735, 0.7077], ["O", 0.7505, 0.4513, 0.8407], ["O", 0.3788, 0.2883, 0.7435], ["Ta", 0.8225, 0.9705, 0.9425], ["O", 0.993, 0.3232, 0.6984], ["O", 0.7253, 0.962, 0.8145], ["O", 0.7451, 0.0358, 0.871], ["O", 0.8485, 0.1685, 0.6405], ["O", 0.9917, 0.0182, 0.962], ["Ta", 0.202, 0.358, 0.8781], ["O", 0.8591, 0.3285, 0.9156], ["O", 0.4934, 0.4977, 0.6434], ["O", 0.6181, 0.2041, 0.8805], ["O", 0.7065, 0.8078, 0.9637], ["O", 0.2399, 0.5103, 0.8455], ["O", 0.5091, 0.2073, 0.823], ["O", 0.7634, 0.215, 0.8267], ["O", 0.3437, 0.6808, 0.6416], ["O", 0.4913, 0.4778, 0.961], ["O", 0.5556, 0.9274, 0.6914], ["Sm", 0.5439, 0.355, 0.8642], ["O", 0.985, 0.7465, 0.8356], ["Ta", 0.6633, 0.8335, 0.6819], ["Ta", 0.3175, 0.3068, 0.94], ["Ta", 0.8076, 0.0127, 0.7797], ["O", 0.3462, 0.6833, 0.9623], ["O", 0.0454, 0.749, 0.7127], ["O", 0.6584, 0.3278, 0.6424], ["O", 0.485, 0.9993, 0.9631], ["Sm", 0.0278, 0.1651, 0.6691], ["Sm", 0.3203, 0.5036, 0.6711], ["O", 0.901, 0.5242, 0.6787], ["O", 0.4931, 0.011, 0.6403], ["O", 0.0975, 0.018, 0.6927]]}, "definitions": "The barrier for holes is the channel's valence edge less the insulator's, and that for electrons is the insulator's conduction edge less the channel's. By our own rule, the glass's valence edge passes over one filled level for every 20 anions, which in oxides usually puts it 0.2 to 0.7 eV under the highest, and with nitrogen can put it further. Its conduction edge passes over up to as many empty levels that are spread over fewer than ten atoms.", "notes_on_the_results": {"known_limit": "Against 12 measured cases on GaN and SiC, ten of this method's conduction edges were within about 0.8 eV, as often high as low. MgO's was about 3 eV too low, and that of an oxide of Al and Ti 1.5 eV too high. So a change in the barrier for electrons between insulators was no better than predicting none. Where our DFT code holds a lanthanide's 4f shell in the core, it uses pslibrary's PAW files with an added f projector. That projector was set by agreement with VASP, so a repeat in VASP isn't wholly independent. "}, "run_times": ["r²SCAN and HSE06 on the channel's crystal in our DFT code (4 atoms): 11 s on 16 vCPUs (Intel Xeon).", "melt, quench and vibrations of the glass with PET-MAD, 6 runs (96 atoms): 1,898 to 2,671 s each on 4 vCPUs (AMD EPYC, Intel Xeon).", "r²SCAN relaxation of the glass in our DFT code, 6 runs (96 atoms): 141 to 667 s each on 16 vCPUs (AMD EPYC, Intel Xeon).", "levels of the glass in our DFT code, once with HSE06 and twice with dielectric-dependent PBE0, 6 runs (96 atoms): 195 to 432 s each on 16 vCPUs (AMD EPYC, Intel Xeon).", "melt and quench of the insulator on the channel with PET-MAD, 10 runs (279 atoms): 646 to 1,479 s each on 16 vCPUs (AMD EPYC, Intel Xeon).", "r²SCAN relaxation of the stack in our DFT code, 10 runs (369 atoms): 610 to 1,834 s each on 16 vCPUs (AMD EPYC, Intel Xeon)."]}